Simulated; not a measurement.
{"formula": "LaLuO3", "space_group": "R-3c", "property": "Seebeck coefficient against doping and temperature", "of": {"carriers": "electrons"}, "method": {"name": "Boltzmann equation at a constant relaxation time, on r²SCAN's bands with spin–orbit coupling", "program": "The DFT code and BoltzTraP2 26.3.1", "known_error": "In our only tests with gaps over 1 eV in r²SCAN, on three oxides and TiCoSb, whose gaps reach 2.2 eV, it fell short of all 14 measured coefficients, typically by a third."}, "notes": ["BoltzTraP2 interpolated the bands from 66 k-points that symmetry leaves distinct, and misses further points near the edges by about 1 meV.", "Each mass is that of one parabolic band with as many electrons and the same conductivity or Seebeck coefficient.", "The values without an axis are for grains of all orientations side by side.", "While one sign of carrier conducts, the coefficient depends on how the relaxation time changes with energy, and not on its length. The second set of values has scattering in proportion to the density of states, which in doped crystals missed measurements by more, nearly always falling short, and sometimes had the wrong sign.", "Doping only moves the Fermi level in the static crystal's bands, which is crude at 10²¹ per cm³. Phonon drag and polarons are left out, and whether the crystal can be so doped or so heated isn't calculated.", "The remaining notes are on the crystal's structure and ground state.", "The gap in r²SCAN is typically 20 to 30% too narrow, by our tests."], "caution": "Some of these results are doubtful; see the notes after them.", "structure": {"cell": {"a": 5.962, "c": 14.367}, "sites": [["La", "6a", 0, 0, 0.25], ["Lu", "6b", 0, 0, 0], ["O", "18e", 0.3905, 0, 0.25]], "relaxed_in": "r²SCAN", "starting_structure": "a calculated one from the Open Quantum Materials Database"}, "values": {"net_doping_per_cm3": [1e+18, 1e+19, 1e+20, 1e+21], "seebeck_coefficient_microvolt_per_K": {"300 K": [-814, -616, -417, -216], "600 K": [-862, -664, -466, -267], "900 K": [-899, -700, -502, -303]}, "seebeck_coefficient_with_scattering_by_density_of_states_microvolt_per_K": {"300 K": [-796, -598, -399, -201], "600 K": [-847, -648, -450, -251], "900 K": [-881, -682, -484, -285]}, "seebeck_coefficient_by_axis_microvolt_per_K": {"a": {"300 K": [-812, -614, -415, -215], "600 K": [-869, -670, -472, -274], "900 K": [-905, -707, -509, -310]}, "c": {"300 K": [-816, -618, -419, -217], "600 K": [-856, -658, -459, -260], "900 K": [-892, -693, -495, -296]}}, "conductivity_over_relaxation_time_1e18_per_ohm_m_s": {"300 K": [0.003, 0.03, 0.3, 2.8], "600 K": [0.0018, 0.018, 0.18, 1.7], "900 K": [0.0012, 0.012, 0.12, 1.2]}, "conductivity_over_relaxation_time_by_axis_1e18_per_ohm_m_s": {"a": {"300 K": [0.0022, 0.022, 0.21, 2.0], "600 K": [0.0013, 0.013, 0.13, 1.2], "900 K": [0.0009, 0.009, 0.09, 0.87]}, "c": {"300 K": [0.0047, 0.047, 0.47, 4.5], "600 K": [0.0027, 0.027, 0.27, 2.6], "900 K": [0.0018, 0.018, 0.18, 1.7]}}, "fermi_level_above_the_conduction_band_bottom_eV": {"300 K": [-0.2, -0.14, -0.08, -0.01], "600 K": [-0.44, -0.32, -0.21, -0.08], "900 K": [-0.71, -0.53, -0.35, -0.17]}, "conductivity_mass_in_electron_masses": {"300 K": [9.3, 9.3, 9.4, 9.9], "600 K": [16, 16, 16, 17], "900 K": [24, 24, 24, 24]}, "seebeck_mass_in_electron_masses": {"300 K": [12, 12, 12, 11], "600 K": [8.7, 8.7, 8.7, 8.4], "900 K": [7.7, 7.7, 7.7, 7.5]}, "highest_power_factor_over_relaxation_time_1e10_W_per_m_K2_s": {"300 K": 13, "600 K": 12, "900 K": 11}, "doping_at_that_power_factor_per_cm3": {"300 K": 1e+21, "600 K": 1e+21, "900 K": 1e+21}, "seebeck_coefficient_at_that_power_factor_microvolt_per_K": {"300 K": -216, "600 K": -267, "900 K": -303}, "gap_of_these_bands_eV": 4.17}, "ground_state": {"method": "r²SCAN", "program": "dft", "energy_above_hull_meV_per_atom": 45, "magnetic_order": "none"}, "notes_on_the_results": {"notes": ["The electrons are so heavy that they may hop rather than move in bands, which the calculation assumes.", "The bands have a gap of 4.17 eV, against a gap of 4.35 eV without spin–orbit coupling. r²SCAN puts empty f bands too low and filled ones too high, so these results would be unreliable if the narrow f bands of La lay near a band edge, which this calculation doesn't tell.", "Within 0.3 eV of their bottom, the conduction bands have minima at Γ (one valley), at the zone-boundary point k = (0.5, 0, 0.5) (one valley, 0.12 eV higher), at Γ (one valley, 0.15 eV higher), at a point near k = (0.31, 0, 0.35) (6 valleys, 0.17 eV higher) and further off at other points. Here k is in the reciprocal axes of the conventional cell. Valleys with a barrier of under 15 meV between them count as one.", "The highest power factor is sought among the dopings of 10¹⁷ to 10²¹ per cm³ that give the coefficient the carriers' own sign, and leave the Fermi level within 0.5 eV of the gap. At 300, 600 and 900 K it is still rising at one of those limits.", "The remaining notes are on the crystal's structure and ground state.", "The crystal lies 45 meV per atom above another structure of this formula, one from the Materials Project in space group Pnma."]}, "run_times": {"this_property": ["r²SCAN+SOC single point with band energies, 2 runs (10 atoms, 4×4×4 k-mesh): 10 s (bands at 44 k-points) and 10 s (bands at 46 k-points) on 16 vCPUs (AMD EPYC).", "BoltzTraP2, band interpolation and Boltzmann transport (10 atoms, 20 bands, 66 irreducible k-points): 9 s on 4 vCPUs (AMD EPYC).", "BoltzTraP2, band interpolation and search for valleys (10 atoms, 20 bands, 66 irreducible k-points): 3 s on 4 vCPUs (AMD EPYC).", "Together these used 6.1 vCPU-minutes."]}}